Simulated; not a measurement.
{"formula": "Hf4Ni3P8", "space_group": "P-4m2", "property": "electric field gradients and quadrupole couplings", "method": {"name": "r²SCAN", "program": "our DFT code", "known_error": "In our tests on 74 crystals, 83 quadrupole couplings of various elements lay typically 10% from the measured ones, and within 25% four times in five, though small ones can be far off."}, "notes": ["The gradients are for atoms at rest. Vzz is the tensor's principal value of largest size. A coupling is the size of eQVzz/h, for the isotope's tabulated quadrupole moment Q (Stone, IAEA, INDC(NDS)-0833, 2021). A site's number counts its element's sites in the structure's order.", "Spin–orbit coupling is left out, which can move the gradients at and beside Hf. In our tests it moved some heavy elements' by next to nothing, and Bi's in Bi₂Se₃ by over half."], "caution": "Some of these results are doubtful; see the notes after them.", "structure": {"cell": {"a": 3.572, "c": 17.369}, "sites": [["Hf", "2g", 0, 0.5, 0.1373], ["Hf", "2g", 0, 0.5, 0.6278], ["Ni", "1a", 0, 0, 0], ["Ni", "1b", 0.5, 0.5, 0], ["Ni", "1c", 0.5, 0.5, 0.5], ["P", "2e", 0, 0, 0.2545], ["P", "2f", 0.5, 0.5, 0.2544], ["P", "2g", 0, 0.5, 0.4282], ["P", "2g", 0, 0.5, 0.9198]], "relaxed_in": "r²SCAN", "starting_structure": "a calculated one, made by putting other elements into a structure from the Materials Project or the Crystallography Open Database and relaxing it with the learned potential PET-OMat"}, "values": {"sites": {"Hf1": {"Vzz_1e21_V_per_m2": -2.45, "asymmetry": 0.06, "Vzz_axis": "along c", "isotope": "177Hf", "quadrupole_coupling_size_MHz": 199, "highest_NQR_line_MHz": 42.7}, "Hf2": {"Vzz_1e21_V_per_m2": -2.28, "asymmetry": 0.29, "Vzz_axis": "at right angles to c", "isotope": "177Hf", "quadrupole_coupling_size_MHz": 186, "highest_NQR_line_MHz": 39.6}, "Ni1": {"Vzz_1e21_V_per_m2": 3.16, "asymmetry": 0.0, "isotope": "61Ni", "quadrupole_coupling_size_MHz": 12.4, "highest_NQR_line_MHz": 6.19}, "Ni2": {"Vzz_1e21_V_per_m2": 3.25, "asymmetry": 0.0, "isotope": "61Ni", "quadrupole_coupling_size_MHz": 12.7, "highest_NQR_line_MHz": 6.36}, "Ni3": {"Vzz_1e21_V_per_m2": 1.7, "asymmetry": 0.0, "isotope": "61Ni", "quadrupole_coupling_size_MHz": 6.68, "highest_NQR_line_MHz": 3.34}, "P1": {"Vzz_1e21_V_per_m2": -9.4, "asymmetry": 0.01}, "P2": {"Vzz_1e21_V_per_m2": -9.01, "asymmetry": 0.06}, "P3": {"Vzz_1e21_V_per_m2": 2.31, "asymmetry": 0.16}, "P4": {"Vzz_1e21_V_per_m2": 1.04, "asymmetry": 0.08}}}, "ground_state": {"method": "r²SCAN", "program": "our DFT code", "energy_above_hull_meV_per_atom": 34, "magnetic_order": "none"}, "notes_on_the_results": {"notes": ["The gradient at Ni1, Ni2 and Ni3 is less sure than the known error says. In our repeats of gradients over 0.3 × 10²¹ V/m² that passed our other checks, our DFT code's and VASP's sizes differed by over a quarter at 17 of 48 sites of Ni and 12 of 44 of Ir, against 4% of all others.", "At Ni1, Ni2, Ni3, P1, P2, P3 and P4, a coarser mesh of k-points may change the gradient by up to a quarter, or by 0.04 × 10²¹ V/m² where it is small."]}, "run_times": {"this_property": ["Our DFT code, r²SCAN single point with electric field gradients (15 atoms, 900 k-points): 39 s on 16 vCPUs (AMD EPYC).", "Our DFT code, r²SCAN single point with electric field gradients (15 atoms, 392 k-points): 82 s on 4 vCPUs (AMD EPYC).", "Together these used 16 vCPU-minutes."]}}